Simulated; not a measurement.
{"formula": "PbCl6F2", "space_group": "P-1", "property": "refractive index and optical absorption", "method": {"name": "r²SCAN+rVV10 by independent particles, moved to HSE06's gap, without excitons, local fields, phonons or spin–orbit coupling", "program": "dft", "known_error": "In our tests on 54 crystals with direct gaps over 1.2 eV, it missed the refractive index measured below the gap by 3% on average, while Abbe numbers were about a quarter too high, and absorption near the edge was often only half the measured."}, "notes": ["Local fields would lower the index and the absorption most for light polarised perpendicular to its chains. If p, d or f levels of Pb form a band edge, spin–orbit coupling mixes them, which can brighten a weak or forbidden transition, though not one that parity forbids, and can shrink the spread between polarisations.", "The onsets share the error of HSE06's gap. In our tests on 150 semiconductors to which it gave 1 to 4 eV, HSE06 missed the measured gap by 0.3 eV on average, and was up to about 1 eV too narrow in ionic ones.", "Coordinates of k are in the reciprocal axes of the conventional cell."], "caution": "The crystal's structure or ground state is in some doubt; see the notes after the results.", "values": {"refractive_index_at_long_wavelengths": 1.89, "electronic_permittivity": 3.59, "refractive_index_at_589_nm": 2.03, "refractive_index_at_589_nm_by_polarisation": {"at 23° from a": 1.68, "nearly perpendicular to the ab plane": 2.15, "at 46° from b": 2.21}, "birefringence_at_long_wavelengths": 0.419, "birefringence_at_589_nm": 0.526, "abbe_number": null, "onset_of_direct_absorption_at_1_per_μm_eV": 2.36, "onset_above_band_gap_eV": 0.48, "onset_of_direct_absorption_at_10_per_μm_eV": 3.11, "direct_absorption_at_589_nm_per_μm": 0, "efficiency_of_an_ideal_solar_cell_0.5_μm_thick_by_direct_absorption_percent": 11.4}, "structure": {"cell": {"a": 3.688, "b": 4.685, "c": 13.684, "alpha": 94, "beta": 91.03, "gamma": 113.02}, "sites": [["Pb", "1a", 0, 0, 0], ["Cl", "2i", 0.0709, 0.1207, 0.1712], ["Cl", "2i", 0.5015, 1.2153, 0.4053], ["Cl", "2i", -0.1259, 0.6079, 0.3536], ["F", "2i", 0.3556, 0.7085, 0.015]], "relaxed_in": "r²SCAN+rVV10", "starting_structure": "a calculated one from the Alexandria database"}, "ground_state": {"method": "r²SCAN+rVV10", "program": "dft", "energy_above_hull_meV_per_atom": 95, "magnetic_order": "none"}, "notes_on_the_results": {"notes": ["Every transition is moved up by 0.96 eV, which makes the least direct gap 2.34 eV, as in HSE06. The band gap in HSE06 is 1.88 eV, and without phonons nothing is absorbed between the two.", "The transition across r²SCAN+rVV10's least direct gap, at a point near k = (0, −0.04, 0.01), is weak: its Kane energy 2|p|²/m is 0.03 eV, as a mean over polarisations. That is summed over the 2 transitions within about 0.03 eV of the lowest. The first transition at that point whose mean Kane energy is 1 eV or more lies 2.05 eV higher.", "Some polarisation reaches 1 per μm at 2.34 eV, and at 2.47 eV all of them do, a spread of 0.13 eV. The first polarisation lies at 44° from c and the last at 16° from a, 78° apart.", "Up to 9 eV, the mean ε₂, smoothed by 0.1 eV, has 6 peaks, of which the lowest in energy and the most prominent are 1.9 at 3.2 eV, 3.5 at 5.2 eV, 3.3 at 6.8 eV and 2.2 at 7.8 eV.", "The mean index rises by 0.0763 from 656 to 486 nm, for an Abbe number of 13.5, which doesn't count, since the crystal absorbs at or near those wavelengths.", "Sunlight (AM1.5G) offers 17.5 mA/cm² above the band gap of 1.88 eV, of which a film 500 nm thick on a mirror, with no reflection at its front, absorbs 7.9 by direct transitions. With only the radiative loss of a perfect absorber with that gap, a film's efficiency would be 11.4%. With so indirect a gap a real film also absorbs with a phonon's help, as silicon does, and could be far more efficient.", "The remaining notes are on the crystal's structure and ground state.", "The crystal's relaxation moved far from the starting structure.", "At its size, the gap in r²SCAN+rVV10 is typically 20 to 40% too narrow, by our tests, and can be under half the real one."]}, "run_times": {"this_property": ["HSE06 single point with band energies (9 atoms, 70 k-points, bands at 10 k-points): 23 s on 16 vCPUs (Intel Xeon).", "r²SCAN+rVV10 single point with independent-particle optics (9 atoms, 192 k-points, 76 bands, k·p interpolation between the k-points): 27 s on 16 vCPUs (Intel Xeon).", "r²SCAN+rVV10 single point with independent-particle optics (9 atoms, 192 k-points, 1 k-point for the optics, 14 empty bands): 19 s on 16 vCPUs (Intel Xeon).", "Together these used 18 vCPU-minutes."]}}